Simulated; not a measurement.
{"material": "amorphous Si₄₁Ca₂₅B₁₉Al₁₅ oxide", "nominal_atomic_percent": {"Al": 5.81, "B": 7.36, "Ca": 9.69, "O": 61.24, "Si": 15.89}, "how_its_cells_were_made": "The learned potential PET-MAD-S 1.6 cooled 6 melts of about 101 atoms (starting temperature 3900 to 4400 K) at 110 to 120 K/ps, with its pressure corrected to DFT's, to 45% of their starting temperature, and then to 300 K in a few ps. VASP, in r²SCAN+rVV10 without spin, then relaxed each glass's atoms and volume at 0 K. Springs kept the hot anions from pairing. So fast a quench leaves more disorder than a real glass has, and the composition may really crystallise or unmix.", "cell": "Number 1 of 6. One cell's values scatter about the glass's.", "atoms_in_the_cell": {"Al": 6, "B": 8, "Ca": 10, "O": 63, "Si": 16}, "structure": {"method": "A learned potential's quench, last relaxed in r²SCAN+rVV10 by our DFT code.", "cubic_cell_side_angstrom": 11.109, "positions_angstrom": {"Al": [[9.56, 9.98, 10.95], [10.67, 2.48, 6.93], [10.41, 4.07, 11.01], [7.15, 7.96, 6.04], [5.12, 6.5, 5.4], [4.3, 6.88, 0.91]], "B": [[9.36, 0.8, 8.98], [3.5, 7.92, 3.41], [5.42, 9.27, 5.5], [5.08, 8.32, 9.69], [11.01, 8.19, 1.7], [2.87, 8.98, 8.59], [6.77, 6.07, 1.85], [8.76, 4.75, 2.42]], "Ca": [[10.4, 8.75, 7.87], [1.35, 6.26, 7.06], [6.96, 4.39, 9.11], [6.1, 0.45, 4.22], [7.6, 9.26, 2.29], [9.05, 6.66, 10.97], [7.55, 3.99, 5.39], [3.0, 3.42, 0.72], [5.35, 3.77, 2.89], [2.37, 9.98, 5.96]], "O": [[2.69, 3.63, 5.84], [3.53, 1.51, 10.25], [1.03, 1.59, 6.52], [5.17, 3.48, 10.56], [2.93, 10.66, 2.6], [5.13, 4.61, 5.02], [0.86, 5.4, 2.08], [0.73, 3.59, 3.96], [8.9, 8.57, 9.81], [1.84, 8.53, 7.84], [7.49, 7.12, 1.48], [5.31, 8.13, 6.31], [9.78, 2.84, 5.46], [9.37, 4.69, 1.22], [9.38, 4.59, 3.63], [4.05, 1.97, 2.32], [8.03, 1.89, 1.14], [7.4, 5.0, 2.51], [9.98, 10.74, 9.34], [0.41, 5.45, 10.72], [3.72, 5.96, 6.54], [3.87, 8.19, 9.03], [5.97, 0.95, 11.03], [7.92, 10.4, 0.34], [2.93, 10.37, 8.82], [8.3, 1.32, 9.76], [3.66, 8.25, 2.02], [9.87, 2.13, 2.92], [5.52, 10.12, 2.31], [9.35, 4.5, 9.68], [1.5, 1.6, 1.88], [6.17, 8.89, 9.06], [1.3, 6.08, 4.51], [4.8, 3.66, 7.44], [3.06, 4.44, 2.95], [9.92, 8.66, 1.08], [7.22, 2.5, 3.53], [0.97, 7.74, 0.92], [11.06, 4.07, 7.6], [4.46, 10.15, 5.27], [9.69, 1.48, 7.89], [3.74, 10.17, 0.17], [2.37, 8.4, 4.05], [8.41, 4.62, 7.35], [2.49, 1.27, 4.42], [3.63, 1.39, 6.76], [8.12, 8.33, 7.4], [4.41, 7.15, 3.94], [0.2, 2.61, 0.01], [10.39, 6.49, 8.08], [11.02, 8.01, 3.07], [6.74, 9.37, 5.0], [10.37, 0.15, 0.88], [6.92, 6.4, 5.37], [5.18, 7.81, 10.91], [5.43, 5.8, 1.66], [8.12, 0.1, 3.2], [1.41, 0.24, 10.73], [7.36, 6.54, 9.37], [0.4, 8.25, 5.7], [6.16, 1.91, 5.99], [2.89, 5.95, 0.43], [5.6, 1.58, 8.61]], "Si": [[5.11, 2.03, 7.15], [2.41, 2.02, 5.87], [1.32, 6.17, 0.72], [4.08, 9.9, 1.73], [1.61, 4.84, 3.41], [8.32, 1.6, 2.73], [2.77, 1.15, 2.81], [7.57, 0.83, 0.02], [0.9, 7.68, 4.31], [4.05, 4.43, 6.21], [9.78, 4.98, 8.13], [5.11, 1.95, 10.12], [7.59, 8.08, 8.95], [0.47, 1.13, 0.64], [10.27, 3.24, 4.01], [2.9, 11.11, 10.27]]}}, "density": {"method": "The volume that VASP's r²SCAN+rVV10 gave after the learned potential's quench.", "known_error": "It was 4% from the measured density (root mean square) in 45 oxide glasses and dense films.", "g_per_cm3": 2.55}, "thermal_conductivity": {"method": "Calculated by the harmonic theory of Allen and Feldman, in r²SCAN+rVV10 without spin, by our plane-wave PAW DFT code. That relaxed the cell's atoms again at its volume, to 0.003 eV/Å, and found its force constants by perturbation theory, at 500 eV and Γ. They were interpolated to 4×4×4 wavevectors, with the long-ranged forces of the Born charges. A mode's diffusivity sums its couplings to the others by the heat flux, and we gave that sum's delta function a Gaussian's standard deviation of 1.4 meV, which is four spacings of the lower half of the modes. The modes have Bose–Einstein statistics, and the structure is frozen at every temperature. Anharmonicity, the long free paths of sound waves, any electrons' heat and a film's interfaces are left out.", "known_error": "It usually reads low, and it failed its check on films. For about 55 bulk oxide glasses at room temperature, it gave a median 0.8 of the measured value, and 0.65 to 1.1 for eight in ten. About a quarter of those were measured as diffusivities, which we multiplied by our own heat capacities. For 19 oxide and nitride films the median was 0.8 too, but that range was 0.5 to 1.6, and it predicted the changes between one laboratory's films no better than assuming none. In–Zn and In–Ga–Zn oxides read 0.45 to 0.75, and no oxide of Hf or Zr could be checked. Other temperatures are nearly unchecked, and the cold values can be much lower still, as Si₃N₄'s was at 100 K.", "at_300_k_w_per_m_k": 0.775, "along_x_y_and_z_at_300_k_w_per_m_k": [0.787, 0.753, 0.786], "by_temperature_w_per_m_k": {"100 K": 0.413, "150 K": 0.559, "200 K": 0.657, "250 K": 0.726, "300 K": 0.775, "400 K": 0.842, "500 K": 0.882, "600 K": 0.908}}, "dielectric_response": {"method": "Perturbation theory in r²SCAN+rVV10 by our DFT code, on a shifted 2×2×2 mesh, with the ions' part from the harmonic modes at Γ. One soft mode can dominate that part in a cell.", "known_error": "These weren't themselves checked against measurements. In 356 oxide cells both constants were a median 2% above those of a method in VASP, whose static constant erred by about 25% against measured oxides. That one was 1.6 to 1.8 times too high for five of nine films with much La or Zr, and only 0.4 to 0.6 of the four highest measured constants, those of Nb₂O₅, SrTa₂O₆, LaLuO₃ and a bismuth borate.", "electronic_dielectric_constant": 2.48, "static_dielectric_constant": 6.97, "mean_born_charges_e": {"Al": 2.69, "B": 2.11, "Ca": 2.37, "O": -1.68, "Si": 3.07}}, "run_times": ["r²SCAN+rVV10 relaxation, perturbation theory with a field and Allen–Feldman sums in our DFT code (103 atoms): 436 s on 16 vCPUs (AMD EPYC)."]}